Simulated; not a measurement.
{"formula": "CuScZrS4", "space_group": "Imma", "property": "elastic stiffness", "method": {"name": "r²SCAN, from the stresses under strains of about 2% with the atoms relaxed, at 0 K", "program": "dft", "known_error": "In our tests of r²SCAN on semiconductors and insulators without moments, the bulk modulus was typically 6% from the measured one (167 crystals), and the shear modulus 4%, mostly too high (57)."}, "notes": ["The constants are the independent ones, in Voigt's notation, with x along a and y in the plane of a and b.", "The first three moduli are a polycrystal's, as Hill's means of Reuss's and Voigt's bounds, and they give the sound speeds and the Debye temperature. The hydrostatic bulk modulus is a single crystal's, in the limit of zero pressure. The minimum conductivity is Cahill's estimate of what vibrations alone would carry in the same solid fully disordered, at high temperature, and isn't the crystal's.", "An elastically stable crystal can still have unstable vibrations.", "The remaining notes are on the crystal's structure and ground state.", "r²SCAN puts Cu's and Ag's filled d levels too high, so such a compound's gap is typically 0.6 to 1.1 eV too narrow, and can close."], "structure": {"cell": {"a": 7.38, "b": 7.361, "c": 10.428}, "sites": [["Cu", "4e", 0, 0.25, 0.6207], ["Sc", "4a", 0, 0, 0], ["Zr", "4c", 0.25, 0.25, 0.25], ["S", "8h", 0, 0.0054, 0.2487], ["S", "8i", 0.2435, 0.25, 0.0048]], "relaxed_in": "r²SCAN", "starting_structure": "a calculated one from the Alexandria database"}, "values": {"bulk_modulus_GPa": 84.8, "shear_modulus_GPa": 37.8, "young_modulus_GPa": 98.8, "poisson_ratio": 0.31, "elastically_stable": true, "elastic_constants_GPa": {"C11": 148, "C12": 49.8, "C13": 63.5, "C22": 132, "C23": 67.0, "C33": 123, "C44": 45.0, "C55": 45.0, "C66": 29.3}, "density_g_per_cm3": 3.85, "hydrostatic_bulk_modulus_GPa": 84.8, "bulk_modulus_bounds_GPa": [84.8, 84.8], "shear_modulus_bounds_GPa": [36.9, 38.7], "universal_anisotropy_index": 0.25, "bulk_over_shear_modulus": 2.24, "young_moduli_along_x_y_z_GPa": [113, 93.8, 78.1], "linear_compressibilities_along_x_y_z_per_TPa": [3.66, 4.18, 3.95], "longitudinal_sound_speed_km_per_s": 5.93, "transverse_sound_speed_km_per_s": 3.14, "mean_sound_speed_km_per_s": 3.51, "debye_temperature_K": 383, "minimum_lattice_thermal_conductivity_W_per_m_K": 0.91}, "ground_state": {"method": "r²SCAN", "program": "dft", "energy_above_hull_meV_per_atom": 0, "magnetic_order": "none"}, "run_times": {"this_property": ["r²SCAN relaxation in a fixed cell for the elastic constants, 6 runs (14 atoms, 9×9×9 k-mesh): from 2.3 min (4 steps) to 3.4 min (6 steps) on 16 vCPUs (AMD EPYC), summing to 16 min."]}}